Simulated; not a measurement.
{"formula": "AgCrHfSe4", "space_group": "Imma", "property": "band gap and magnetic moments under pressure", "method": {"name": "r²SCAN, from cells of slightly less and more volume with the shape and atoms relaxed, at 0 K", "program": "dft", "known_error": "In our tests of r²SCAN on nine mostly stiff crystals without moments, the gap's dE/d ln V was on average 1.0 eV from the measured one and its dE/dP 7 meV per GPa, though a soft crystal's error per GPa can be many times that, and those tests say nothing of a magnet's slopes."}, "notes": ["The slopes leave out spin–orbit coupling, which can change them.", "The remaining notes are on the crystal's structure and ground state.", "With spin–orbit coupling a gap in r²SCAN is usually too narrow, so it needn't be nearer the real one than the gap without.", "r²SCAN can choose the wrong magnetic order, or give one to a crystal that really has none."], "caution": "Some of these results are doubtful; see the notes after them.", "structure": {"cell": {"a": 7.758, "b": 7.788, "c": 10.927}, "sites": [["Ag", "4e", 0, 0.25, 0.6349], ["Cr", "4c", 0.25, 0.25, 0.25], ["Hf", "4a", 0, 0, 0], ["Se", "8h", 0, 0.0323, 0.2433], ["Se", "8i", 0.2365, 0.25, 0.0128]], "relaxed_in": "r²SCAN", "starting_structure": "a calculated one, made by putting other elements into a structure from the Materials Project or the Crystallography Open Database and relaxing it with the learned potential PET-OMat"}, "values": {"gap_slope_with_pressure_meV_per_GPa": null, "gap_slope_with_log_volume_eV": null, "least_direct_gap_slope_with_log_volume_eV": null, "log_moment_slope_with_log_volume": 0.53, "hydrostatic_bulk_modulus_GPa": 68.8}, "ground_state": {"method": "r²SCAN", "program": "dft", "energy_above_hull_meV_per_atom": 10, "band_gap_eV": 0.78, "band_gap_with_spin_orbit_eV": 0.66, "magnetic_order": "antiferromagnetic"}, "notes_on_the_results": {"notes": ["With 2% less and more volume (steps of 0.02 in ln V), and the shape and atoms relaxed, in the same magnetic order, the pressure changes by +1.44 and −1.31 GPa, which is a bulk modulus of 68.8 GPa. Each 1% of volume changes a by 0.36%, b by 0.26% and c by 0.38%.", "The r²SCAN gap changes by −46 meV when squeezed and by +35 meV when stretched. Those make no single slope. The squeezed side alone gives a dE/d ln V of 2.28 eV and the stretched side 1.76, and neither counts as a result.", "The least direct gap changes by −46 meV when squeezed and by +35 meV when stretched. Those make no single slope. The squeezed side alone gives a dE/d ln V of 2.28 eV and the stretched side 1.76, and neither counts as a result.", "The integral of the spin density's size, which is 0.53 μB per atom, changes by −1.04% when squeezed and by +1.08% when stretched, so d ln m/d ln V is 0.53.", "The remaining notes are on the crystal's structure and ground state.", "The ground state's band edges weren't searched for again with spin–orbit coupling, so its gap with that may be too wide.", "Without a U, the gap in r²SCAN of a compound with moments on an open d shell can be several times too narrow."]}, "run_times": {"this_property": ["r²SCAN relaxation in a fixed cell, 6 runs (28 atoms, 72 k-points, spin-polarised): from 63 s (3 steps) to 3.2 min (4 steps) on 16 vCPUs, summing to 12 min.", "r²SCAN single point with band energies, 3 runs (28 atoms, 72 k-points, spin-polarised): from 41 s to 52 s (both of those: bands at 42 k-points) on 16 vCPUs (AMD EPYC), summing to 2.3 min.", "Together these used 3.8 vCPU-hours."]}}